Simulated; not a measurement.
{"property": "core-level binding energies and their shifts (XPS)", "surface": "bare CoSi₂(111), ending in a Si–Co–Si trilayer", "species": "B2H6 (diborane), after a reaction on the surface. It is split into B2H5 (bonded to the surface's Co and Si) and H (bonded to the surface's Co). Within the adsorbate 1 B–H bond opened.", "structure_from": "r²SCAN+rVV10 in our DFT code relaxed it, after a search with a learned potential. That search was for the whole adsorbate and met this product on the way, so other products may lie lower, and the barrier to it wasn't calculated. In that functional it lies at -1.26 eV from the clean slab and the free adsorbate.", "series": ["Core levels of the products of the adsorption of B2H6 on bare silicides and aluminides, changing the compound"], "slab": "The slab was cut from the bulk crystal, with 3 Si–Co–Si trilayers. The lowest is held at the bulk's places. Here its cell has 54 Si, 27 Co, 2 B and 6 H in all, on 1.10 nm², which makes 0.91 of the added species per nm².", "definition": "A binding energy is the energy that takes one electron out of that atom's core shell, with the other electrons relaxed and the nuclei held, as in the main line of an X-ray photoelectron spectrum (XPS). It counts from the Fermi level. For a shift from a gas, the clean face's work function is added. A shift is this line less the other, so that a positive one is a higher binding energy. Its initial-state part is the change in the depth of the shell's Kohn–Sham level without a hole, and its final-state part is the rest, which is negative where the hole is better screened. Satellites, multiplets and vibrations are left out.", "method": "Plane-wave PAW DFT in VASP 6.6.1, in r²SCAN, RPBE and PBEsol, all on that one structure, with a cutoff of 450 eV, real-space projectors, Gaussian smearing of 0.15 eV, a shifted 3×3 mesh, and the Coulomb kernel cut off across the vacuum. The PAW files are Si_GW, Co, B and H. Each energy is the difference of two self-consistent total energies, with and without the hole (ΔSCF). The hole is spherical and has no spin, and the rest of the core is frozen. The runs have no spin. The electron goes to the Fermi level. Our own classical correction, for a charge and its mirror image with the calculated dipole, takes out the repulsion of the hole's periodic images. Charges are Bader's, from critic2, and count the hole's own. They're only a rough guide to a shift, since a hole makes its atom's basin swell, and the border between two atoms of one element moves easily. So a species' gain of Bader electrons overstates what the hole draws from the slab, most of all where its atom is bonded to the surface. A bond here is a distance within about 0.4 Å of the sum of two covalent radii.", "scale": "The calculation gives only differences, so each functional is made to match one measured line of each element, which no shift depends on: B 1s at 199.98 eV in BCl3 gas (as given by Beach, 1985); Co 2p3/2 at 778.06 eV from the Fermi level in CoTe₂ (as given by Shelke et al., 2025); Si 2p3/2 at 107.1 eV in SiH4 gas (our estimate from the 107.3 eV that Ozaki et al., 2016 give for Si 2p, which we take for the doublet's centre).", "known_errors": "Our lab check was on faces of metals, clean and with atoms or small molecules. r²SCAN missed 19 measured shifts of the substrate's own top atoms by 0.07 eV on average, or 20% of their mean size (RPBE by 0.06 eV and PBEsol by 0.06 eV), and by 0.1 at most, and had the right sign in 15 of the 15 of 0.2 eV or more. It missed 34 binding energies by 0.20 eV on average, or 0.05% (RPBE by 0.26 eV and PBEsol by 0.27 eV), and by 0.7 at most. In a change of those from one species or surface to another it missed by 0.29 eV, or 23% of the changes' mean size. That met our own marks. It had no case like this one, with such a species on this sort of substrate, so these values' errors may be larger. The scale of Co is set in a metallic crystal, and carries over to other materials less well. On such scales r²SCAN's binding energies of gases were off from measurements by -0.1 to +0.1 eV for Sn, -1.2 to -0.3 eV for Ti, -1.1 to -0.3 eV for Cr, +0.3 to +0.4 eV for Fe and +0.2 to +0.9 eV for Co (at most 0.3%), and no other element was tested. A distance between such a line and another element's has that error too, and shifts between like compounds should be surer. On the molecules by which we chose the PAW files, r²SCAN's shifts differed on average from those of all-electron PySCF, whose whole core relaxes, by 0.10 eV for B (3%; 5 molecules; 0.12 eV in the final-state part alone), 0.04 eV for Co (5%; 2 molecules; 0.17 eV in the final-state part alone) and 0.18 eV for Si (7%; 6 molecules; 0.11 eV in the final-state part alone). In tests on Al, Cu or Ru, a line moved by 0.02 eV on average and 0.07 at most with the holes twice as far apart, at the same coverage (6 holes, in PBEsol); by 0.01 eV on average and 0.02 at most with a finer k-mesh (6 holes, in PBEsol); by 0.04 eV on average and 0.14 at most with a cutoff of 600 eV and exact projectors (6 holes, in r²SCAN). At the top of a tall species the holes' distance moved one by 0.11 eV. No thicker slab of a metal was tested. No shift of a surface species from a free molecule was checked against measurements, and such a one also has the error of the face's vacuum level. The lines are for this coverage, and include the field of the species in the other cells. In three PBEsol tests outside metals, a quarter of the coverage moved a line by 0.14 to 0.37 eV, or 14 to 27% of the species' change to the vacuum level. A line also depends on its structure: bonds 0.02 Å shorter moved one molecule's Hf 4f by 0.22 eV.", "substrate": {"about": "Its own lines are of a hole in a supercell of 81 atoms of the bulk crystal, at the slab's calculated lattice. The scales' crystals have lattices of their own, so even a pure metal's line can differ a little from the one that sets its scale.", "binding_energy_eV": {"Co 2p3/2": {"r²SCAN": 778.54, "RPBE": 778.61, "PBEsol": 778.59}, "Si 2p3/2": {"r²SCAN": 99.39, "RPBE": 99.5, "PBEsol": 99.58}}, "clean_face's_work_function_eV": {"r²SCAN": 5.29, "RPBE": 5.06, "PBEsol": 5.2}, "work_function_with_the_species_in_r²SCAN_eV": 4.9}, "lines": [{"line": "B 1s", "atom": "B1", "which_is": "B in B2H5, bonded to 3 H and B, and to Si and Co of the surface", "atoms_like_it_with_itself": 1, "bond_lengths_ang": {"H": [1.32, 1.32, 1.32], "B": [1.74], "surface Si": [1.98], "surface Co": [2.08]}, "height_over_the_clean_face's_outermost_heavy_atom_ang": 1.5, "binding_energy_eV": {"r²SCAN": 189.65, "RPBE": 190.0, "PBEsol": 189.92}, "shifts": [{"from": "free B2H6's B bonded to 4 H and B", "eV": {"r²SCAN": -1.86, "RPBE": -2.05, "PBEsol": -1.89}, "initial-state_part_in_r²SCAN_eV": 1.99, "final-state_part_in_r²SCAN_eV": -3.85}], "in_r²SCAN": {"bader_charge_without_and_with_the_hole_e": [0.57, -0.76], "species'_gain_of_bader_electrons_with_the_hole": 0.94, "correction_for_the_hole's_images_already_included_eV": 0.0}}, {"line": "B 1s", "atom": "B2", "which_is": "B in B2H5, bonded to 4 H and B", "atoms_like_it_with_itself": 1, "bond_lengths_ang": {"H": [1.19, 1.19, 1.33, 1.33], "B": [1.74]}, "height_over_the_clean_face's_outermost_heavy_atom_ang": 3.2, "binding_energy_eV": {"r²SCAN": 189.44, "RPBE": 189.75, "PBEsol": 189.57}, "shifts": [{"from": "free B2H6's B bonded to 4 H and B", "eV": {"r²SCAN": -2.07, "RPBE": -2.3, "PBEsol": -2.24}, "initial-state_part_in_r²SCAN_eV": 0.87, "final-state_part_in_r²SCAN_eV": -2.94}], "in_r²SCAN": {"bader_charge_without_and_with_the_hole_e": [1.79, -0.2], "species'_gain_of_bader_electrons_with_the_hole": 0.8, "correction_for_the_hole's_images_already_included_eV": -0.05}}, {"line": "Co 2p3/2", "atom": "Co3", "which_is": "surface Co bonded to H and 7 Si, and to B of the species", "atoms_like_it_with_itself": 1, "bond_lengths_ang": {"H": [1.6], "Si": "2.30 to 2.50", "species B": [2.08]}, "height_over_the_clean_face's_outermost_heavy_atom_ang": -0.4, "binding_energy_eV": {"r²SCAN": 778.56, "RPBE": 778.63, "PBEsol": 778.63}, "shifts": [{"from": "the substrate's own line", "eV": {"r²SCAN": 0.02, "RPBE": 0.02, "PBEsol": 0.04}, "initial-state_part_in_r²SCAN_eV": 0.2, "final-state_part_in_r²SCAN_eV": -0.18}], "in_r²SCAN": {"bader_charge_without_and_with_the_hole_e": [-0.7, -0.49], "correction_for_the_hole's_images_already_included_eV": 0.0}}, {"line": "Si 2p3/2", "atom": "Si4", "which_is": "surface Si bonded to 3 Co and 2 Si, and to B of the species", "atoms_like_it_with_itself": 1, "bond_lengths_ang": {"Co": [2.23, 2.25, 2.34], "Si": [2.57, 2.59], "species B": [1.98]}, "height_over_the_clean_face's_outermost_heavy_atom_ang": 0.0, "binding_energy_eV": {"r²SCAN": 98.85, "RPBE": 98.97, "PBEsol": 99.08}, "shifts": [{"from": "the substrate's own line", "eV": {"r²SCAN": -0.54, "RPBE": -0.53, "PBEsol": -0.5}, "initial-state_part_in_r²SCAN_eV": -0.52, "final-state_part_in_r²SCAN_eV": -0.02}], "in_r²SCAN": {"bader_charge_without_and_with_the_hole_e": [0.93, -0.36], "correction_for_the_hole's_images_already_included_eV": 0.0}}, {"line": "Co 2p3/2", "atom": "Co5", "which_is": "surface Co bonded to H and 7 Si", "atoms_like_it_with_itself": 1, "bond_lengths_ang": {"H": [1.59], "Si": "2.25 to 2.35"}, "height_over_the_clean_face's_outermost_heavy_atom_ang": -0.6, "binding_energy_eV": {"r²SCAN": 778.5, "RPBE": 778.56, "PBEsol": 778.55}, "shifts": [{"from": "the substrate's own line", "eV": {"r²SCAN": -0.04, "RPBE": -0.05, "PBEsol": -0.05}, "initial-state_part_in_r²SCAN_eV": 0.05, "final-state_part_in_r²SCAN_eV": -0.09}], "in_r²SCAN": {"bader_charge_without_and_with_the_hole_e": [-0.96, -0.71], "correction_for_the_hole's_images_already_included_eV": 0.0}}], "agreement_of_the_functionals": {"shifts_whose_sign_they_agree_on": 3, "shifts_whose_sign_they_disagree_on": 0, "other_shifts_within_0.1_eV_of_zero_in_one_or_more": 2, "their_mean_span": "0.10 eV, or 11% of the shifts' mean size"}, "clean_face's_top_atoms'_binding_energies_in_r²SCAN_eV": ["Si bonded to 3 Co and 3 Si, 0.0 Å deep: 98.54", "Co bonded to 7 Si, 0.7 Å deep: 778.24", "Si bonded to 4 Co and 3 Si, 1.4 Å deep: 99.23", "Si bonded to 4 Co, 2.9 Å deep: 99.33"], "structure": {"about": "In Å, with z along the outward normal. The atoms with lines are numbered, and the rest of the species and the slab's nearest atoms follow.", "cell_ang": [[11.259, 0.0, 0.0], [-5.629, 9.75, 0.0], [0.0, 0.0, 22.0]], "atoms": ["B1 0.00 0.00 0.00", "B2 0.08 0.08 1.74", "Co3 -0.89 0.41 -1.84", "Si4 1.13 -0.71 -1.47", "Co5 1.05 -2.89 -2.06", "H 1.02 -0.35 2.32", "H 0.58 0.87 0.80", "H -0.85 0.59 2.28", "H -1.19 0.52 -0.27", "H -0.30 -0.89 0.92", "H 0.44 -3.21 -0.64", "Co 2.92 0.37 -2.24", "Si 2.96 -3.98 -1.48", "Si -0.87 -3.98 -1.47", "Si -2.83 -0.77 -1.49", "Si -0.85 2.69 -1.48", "Si 1.03 -5.04 -2.94", "Si 2.93 -1.83 -2.93", "Si -0.83 -1.76 -2.88", "Si 1.03 -2.87 -4.41", "Si -2.70 1.46 -2.90", "Si 1.00 1.45 -2.89", "Si -0.85 0.38 -4.34"]}, "run_times": ["the ground state of a slab in VASP, in PBEsol and then RPBE and then r²SCAN (89 atoms): 2,377 s on 16 vCPUs (AMD EPYC).", "a core hole of a slab in VASP, in PBEsol and then RPBE and then r²SCAN, 5 runs (89 atoms): 1,039 to 1,623 s each on 16 vCPUs (AMD EPYC, Intel Xeon)."]}